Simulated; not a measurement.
{"formula": "CaIrInSn", "space_group": "C2/m", "property": "optical response and colour of a metal", "method": {"name": "r²SCAN", "program": "dft", "known_error": "In our tests on 21 metals, its reflectance near 633 nm missed the measured one by 4 percentage points in the median, but by 19 to 28 in copper, TiN and AuAl₂, and in an earlier test by 38 in VN."}, "notes": ["The spectrum is that of independent particles, without local fields or spin–orbit coupling. The free electrons' damping isn't calculated, but taken as 0.1 eV. The transitions between bands are smeared by 0.1 eV, and their lifetimes, which would smooth peaks and dips, are left out.", "A reflectance is a flat surface's at normal incidence, and the colour is that of its mirror reflection in daylight. They and ε are means over polarisations. The film is free-standing and has that mean ε, and the sunlight is AM1.5G. The sphere is far smaller than the wavelength, and a value for a range is a mean over photon energy.", "The lowest plasmon is taken as the first energy at which ε₁ rises through zero with an ε₂ under 2, or under 5 if that zero is sharp. The strongest peak of energy loss can lie far higher. Over 8 eV ε₁ often grazes zero, so the plasmon can be many eV wide, and another zero could have counted. Its energy hasn't been tested against measurement."], "values": {"unscreened_plasma_energy_of_free_electrons_eV": 4.47, "least_unscreened_plasma_energy_over_polarisations_eV": 3.37, "polarisation_of_plasmon_and_onset": "in the direction in which the crystal conducts best", "lowest_plasmon_eV": 13.29, "interband_onset_eV": null, "reflectance_percent": {"450 nm": 44, "550 nm": 46, "633 nm": 50, "650 nm": 52}, "permittivity_at_633_nm": {"ε1": 0.0, "ε2": 13}, "interband_ε2": {"0.5 eV": 39, "0.75 eV": 35, "1 eV": 21, "1.25 eV": 17, "1.5 eV": 21, "2 eV": 13, "3 eV": 12, "5 eV": 7.1}, "colour_CIELAB": {"L*": 74, "a*": 1, "b*": 3, "C*": 3}, "sunlight_absorbed_by_an_opaque_piece_percent": 45, "daylight_through_a_10_nm_film_percent": 32, "width_of_hyperbolic_range_eV": 0.0, "absorption_of_a_small_sphere_in_water_um2_per_um3": {"400 to 700 nm": 19, "700 to 1350 nm": 6.4}, "mean_interband_ε2_from_800_to_2500_nm": 25}, "structure": {"cell": {"a": 10.689, "b": 4.369, "c": 7.664, "beta": 90.6}, "sites": [["Ca", "4i", 0.0669, 0, 0.2513], ["Ir", "4i", 0.2132, 0, 0.7388], ["In", "4i", 0.3514, 0, 0.0459], ["Sn", "4i", 0.3545, 0, 0.4464]], "relaxed_in": "r²SCAN", "starting_structure": "a calculated one from the Open Quantum Materials Database"}, "ground_state": {"method": "r²SCAN", "program": "dft", "energy_above_hull_meV_per_atom": 0, "magnetic_order": "none"}, "notes_on_the_results": {"notes": ["The free electrons' plasma energy is 4.47 eV (5.2 along b, 4.7 along c and 3.4 along a). The plasmon is given for light polarised in the direction in which the crystal conducts best. That polarisation's ε₁ first rises through zero at 1.28 eV, but with an ε₂ of 20 that is too damped to count as a plasmon. The lowest zero that is sharp, or has little loss, is the plasmon at 13.29 eV.", "For light polarised in the direction in which the crystal conducts best, the ε₂ of the transitions between bands is already over 1 at 0.3 eV, the lowest energy that is looked at, so no onset is given. A clear window, in which it stays under 1 just above the plasmon, is looked for only where the plasmon lies under 5 eV.", "At 633 nm, by axis, ε is −4.7 + 9.5i along b, −2.0 + 12i at 5° from c and 6.8 + 17i nearly perpendicular to the bc plane. Depending on the polarisation, the reflectance runs from 47 to 54%, a contrast of 8 points by the unrounded values.", "The absorption of a small sphere of it in water has no strong, clear peak between 0.5 and 5 eV, but rises to 63 μm² per μm³ by 5 eV. The sphere's plasmon needs ε₁ near −3.5 and a small ε₂.", "From 0.83 eV to 2.80 eV, ε₁ is negative for one polarisation and positive for another, and that is the widest of several such stretches. But to count as hyperbolic it has to be larger in size than ε₂ in both, and no such range is 0.05 eV wide. Within that stretch it comes nearest at 1.84 eV, where ε is −9.0 + 11i along b and 7.2 + 16i perpendicular to the bc plane."]}, "run_times": {"this_property": ["r²SCAN single point with independent-particle optics (8 atoms, 320 k-points, 80-point k-mesh for the optics, 127 bands, k·p interpolation between the k-points): 2.2 min on 4 vCPUs (Intel Xeon)."]}}